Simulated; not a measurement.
{"formula": "NiCuIn3", "space_group": "Imma", "property": "orbital make-up of the electronic states", "method": {"name": "r²SCAN, with Löwdin's projections of the states", "program": "our DFT code", "known_error": "In our tests on 61 crystals, our DFT code and VASP agreed within 0.05 eV on a centre and 1 point on a share nine times in ten, but another choice of orbitals often changes a share by 10 to 60% of itself, and typically moves a centre by 0.1 eV, or by 0.3 for an early metal's d and 0.7 for a metal's p."}, "notes": ["Our DFT code projects the states on free atoms' orbitals, made orthogonal by Löwdin's method, and our own script averages over energy, so counts and shares are approximate.", "A shell's centre is the mean energy of the middle 80% of its filled states, over all its element's atoms, and its marks are the means around their 10% and 90% points. Its count includes its share of the bonds, so a formally empty shell has one too.", "Energies are from the Fermi level, and states are counted down to −12 eV, or −17 for In 5s and In 5p. A shell may have gaps between its marks, so its centre is a mean and needn't be a level. Weight in a distant band can pull a mark far out, and the centre too.", "Densities of states are of both spins, and are converged to about 5%, except beside narrow peaks and in dips. Those at the Fermi level are averaged over about 0.1 eV, so beside a steep edge they take in its tail.", "The rest of the states lies in shells that aren't named, such as most elements' outer s, or in no orbital, as between the atoms. Most metals' empty p shells aren't projected on, so their neighbours' counts and shares take in part of that weight.", "These states are calculated without spin–orbit coupling, which would split In 5p."], "values": {"filled_shells": {"Ni 3d": {"electrons_per_atom": 9.0, "centre_eV": -1.83, "lower_mark_eV": -3.0, "upper_mark_eV": -0.9}, "Cu 3d": {"electrons_per_atom": 9.7, "centre_eV": -3.7, "lower_mark_eV": -4.5, "upper_mark_eV": -2.9}, "In 5s": {"electrons_per_atom": 1.1, "centre_eV": -6.2, "lower_mark_eV": -9.4, "upper_mark_eV": -2.1}, "In 5p": {"electrons_per_atom": 2.2, "centre_eV": -3.77, "lower_mark_eV": -8.0, "upper_mark_eV": -0.8}}, "states_at_the_fermi_level_per_eV_per_atom": 0.3, "mean_states_per_eV_per_atom_in_ranges_from_the_fermi_level": {"−1.5 to 0 eV": 0.63, "−0.3 to 0 eV": 0.32, "0 to 0.3 eV": 0.3, "0 to 1.5 eV": 0.31}, "shares_at_the_fermi_level_percent": {"In 5p": 49, "Ni 3d": 26, "In 5s": 13, "Cu 3d": 5, "the rest": 8}, "states_at_the_fermi_level_per_eV_per_atom_of_its_element": {"Ni 3d": 0.39, "Cu 3d": 0.07, "In 5s": 0.063, "In 5p": 0.25}}, "structure": {"cell": {"a": 4.402, "b": 12.704, "c": 13.139}, "sites": [["Ni", "4e", 0, 0.25, 0.0004], ["Ni", "4e", 0, 0.25, 0.3503], ["Cu", "8h", 0, 0.002, 0.6766], ["In", "8h", 0, 0.1213, 0.5052], ["In", "8h", 0, 0.1311, 0.1645], ["In", "8h", 0, 0.1332, 0.8365]], "relaxed_in": "r²SCAN", "starting_structure": "a calculated one from the Alexandria database"}, "ground_state": {"method": "r²SCAN", "program": "our DFT code", "energy_above_hull_meV_per_atom": 60, "magnetic_order": "none"}, "notes_on_the_results": {"notes": ["Within 1.5 eV of the Fermi level the density of states, per eV and atom and averaged over about 0.1 eV, is highest (1.35) at the lower end of that range. Within 1.5 eV of the Fermi level it is lowest (0.23) at +0.65 eV."]}, "run_times": {"this_property": ["Our DFT code, r²SCAN single point with density of states (20 atoms, 9×9×9 k-mesh, 16×16×16 k-mesh for the density of states): 10 min on 16 vCPUs (Intel Xeon)."]}}